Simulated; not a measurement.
{"formula": "Cs2ZnGeCl6", "space_group": "Fm-3m", "property": "band gap", "method": {"name": "HSE06, without phonons or spin–orbit coupling, but for the values that name the coupling", "program": "dft", "known_error": "In our tests on 31 oxides and halides of Zn, Cd, Ga, In, Ge, Sn or Sb, HSE06's gap was nearly always narrower than the measured one, by 0.55 eV on average."}, "notes": ["HSE06's band edges were sought on its k-mesh, at points where the ground state's bands lie at or near their edges, and where its own levels pointed to a narrower gap. So a place that symmetry doesn't fix is usually taken from those bands, and is only rough.", "Coordinates of k are in the reciprocal axes of the conventional cell."], "structure": {"cell": {"a": 10.215}, "sites": [["Cs", "8c", 0.25, 0.25, 0.25], ["Zn", "4a", 0, 0, 0], ["Ge", "4b", 0.5, 0.5, 0.5], ["Cl", "24e", 0.2417, 0, 0]], "relaxed_in": "r²SCAN+rVV10", "starting_structure": "a calculated one from the Alexandria database"}, "values": {"band_gap_eV": 2.74, "gap_type": "indirect", "valence_top_at": "X", "conduction_bottom_at": "L", "least_direct_gap_eV": 3.6, "least_direct_gap_at": "near k = (0.65, 0.44, 0.41)", "band_gap_with_spin_orbit_eV": 2.73}, "ground_state": {"method": "r²SCAN+rVV10", "program": "dft", "energy_above_hull_meV_per_atom": 34, "band_gap_eV": 2.11, "magnetic_order": "none"}, "notes_on_the_results": {"notes": ["The gap with spin–orbit coupling is HSE06's, less the 0.01 eV that the coupling takes from the gap in r²SCAN on this structure."]}, "run_times": {"this_property": ["HSE06 single point with band energies (10 atoms, 4×4×4 k-mesh, bands at 1 k-point): 13 s on 16 vCPUs (Intel Xeon).", "r²SCAN single point, 2 runs (10 atoms): 6 s (4×4×4 k-mesh) and 7 s (5×5×5 k-mesh) on 4 vCPUs (Intel Xeon).", "r²SCAN single point with band energies, 4 runs (10 atoms, 4×4×4 k-mesh): from 8 s (bands at 22 k-points) to 8 s (bands at 15 k-points) on 4 vCPUs (Intel Xeon), summing to 32 s.", "r²SCAN+SOC single point with band energies (10 atoms, 4×4×4 k-mesh, with a search for the band edges over many further k-points): 12 s on 16 vCPUs (Intel Xeon).", "Together these used 9.7 vCPU-minutes.", "Of these, the runs added for a study of the band edges with spin–orbit coupling (methods run: r²SCAN, r²SCAN+SOC) used 6.2 vCPU-minutes.", "A calculation may also rest on runs that weren't added for it."]}}